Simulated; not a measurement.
{"formula": "MoNi4Rh", "space_group": "F-43m", "property": "orbital make-up of the electronic states", "method": {"name": "r²SCAN, with Löwdin's projections of the states", "program": "our DFT code", "known_error": "In our tests on 61 crystals, our DFT code and VASP agreed within 0.05 eV on a centre and 1 point on a share nine times in ten, but another choice of orbitals often changes a share by 10 to 60% of itself, and typically moves a centre by 0.1 eV, or by 0.3 for an early metal's d and 0.7 for a metal's p."}, "notes": ["Our DFT code projects the states on free atoms' orbitals, made orthogonal by Löwdin's method, and our own script averages over energy, so counts and shares are approximate.", "A shell's centre is the mean energy of the middle 80% of its filled states, over all its element's atoms, and its marks are the means around their 10% and 90% points. Its count includes its share of the bonds, so a formally empty shell has one too.", "Energies are from the Fermi level, and states are counted down to −12 eV, or −17 for Mo 4d. A shell may have gaps between its marks, so its centre is a mean and needn't be a level. Weight in a distant band can pull a mark far out, and the centre too.", "Densities of states are of both spins, and are converged to about 5%, except beside narrow peaks and in dips. Those at the Fermi level are averaged over about 0.1 eV, so beside a steep edge they take in its tail.", "The rest of the states lies in shells that aren't named, such as most elements' outer s, or in no orbital, as between the atoms. Most metals' empty p shells aren't projected on, so their neighbours' counts and shares take in part of that weight."], "caution": "The crystal's structure or ground state is in some doubt; see the notes after the results.", "structure": {"cell": {"a": 6.546}, "sites": [["Mo", "4a", 0, 0, 0], ["Ni", "16e", 0.6248, 0.6248, 0.6248], ["Rh", "4c", 0.25, 0.25, 0.25]], "relaxed_in": "r²SCAN", "starting_structure": "a calculated one from the Alexandria database"}, "values": {"filled_shells": {"Mo 4d": {"electrons_per_atom": 5.3, "centre_eV": -3.09, "lower_mark_eV": -5.4, "upper_mark_eV": -0.8}, "Ni 3d": {"electrons_per_atom": 8.8, "centre_eV": -2.35, "lower_mark_eV": -4.4, "upper_mark_eV": -0.6}, "Rh 4d": {"electrons_per_atom": 8.3, "centre_eV": -2.85, "lower_mark_eV": -5.1, "upper_mark_eV": -0.7}}, "states_at_the_fermi_level_per_eV_per_atom": 0.85, "mean_states_per_eV_per_atom_in_ranges_from_the_fermi_level": {"−1.5 to 0 eV": 1.76, "−0.3 to 0 eV": 0.75, "0 to 0.3 eV": 0.76, "0 to 1.5 eV": 0.94}, "shares_at_the_fermi_level_percent": {"Ni 3d": 58, "Rh 4d": 20, "Mo 4d": 16, "the rest": 6}, "states_at_the_fermi_level_per_eV_per_atom_of_its_element": {"Mo 4d": 0.83, "Ni 3d": 0.73, "Rh 4d": 1.01}}, "ground_state": {"method": "r²SCAN", "program": "our DFT code", "energy_above_hull_meV_per_atom": 41, "magnetic_order": "ferromagnetic"}, "notes_on_the_results": {"notes": ["Within 1.5 eV of the Fermi level the density of states, per eV and atom and averaged over about 0.1 eV, is highest (2.43) at −1.00 eV. It stays above half of that from −2.03 to −0.33 eV, which reaches beyond those 1.5 eV. Within 1.5 eV of the Fermi level it is lowest (0.31) at +1.45 eV.", "The remaining notes are on the crystal's structure and ground state.", "DFT often gives a metal weak moments that the real one lacks, so this one's may not be real."]}, "run_times": {"this_property": ["Our DFT code, r²SCAN single point with density of states (6 atoms, 9×9×9 k-mesh, 17×17×17 k-mesh for the density of states, spin-polarised): 64 s on 4 vCPUs (AMD EPYC)."]}}